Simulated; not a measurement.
{"formula": "CoMnO3", "space_group": "C2/m", "property": "magnetic ground state among collinear orders", "method": {"name": "r²SCAN+U (U = 2.3 eV on Co and 1.7 eV on Mn)", "program": "dft", "known_error": "On oxides and halides with a U in our tests, it told rightly whether a magnet has a net moment or is an antiferromagnet in 158 of 184, missed measured ordered moments by 0.3 μB on average, and gave an order to 10 of 11 that really have none. Its competing phases and elements may have used any of our builds. Put on one zero, their energies agreed within 0.13 meV per atom in nine of ten, but about one magnetic run in fifty ended in another state."}, "notes": ["The moments are spins alone, and a site's is that within a sphere whose radius is about 0.4 of its atom's shortest bond.", "A label such as O1 counts that element's sites, in the structure's order.", "In our tests on oxides, the gap in r²SCAN with a U missed measured ones by 0.5 eV on average, and was about as often too wide as too narrow."], "caution": "Some of these results are doubtful; see the notes after them.", "values": {"magnetic_order": "ferrimagnetic", "kind_of_order_is_decided_in_this_method": true, "net_moment_μB_per_formula_unit": 0.0, "site_moments_μB": {"Co": 2.5, "Mn": -2.51, "O1": 0.05, "O2": 0.08, "O3": 0.1}, "list_of_orders": [{"order": "the ground state's order (spins opposed in all of the Co–Mn pairs at 2.80 Å, none of the Mn–Mn pairs at 3.00 Å, none of the Co–Co pairs at 3.03 Å, all of the Co–Mn pairs at 3.48 Å and all at 4.04 Å)", "energy_meV_per_magnetic_atom": -54}, {"order": "spins opposed in none of the Co–Mn pairs at 2.80 Å, all of the Mn–Mn pairs at 3.00 Å, all of the Co–Co pairs at 3.03 Å, all of the Co–Mn pairs at 3.48 Å and none at 4.04 Å", "energy_meV_per_magnetic_atom": -49}, {"order": "spins opposed in all of the Co–Mn pairs at 2.80 Å, all of the Mn–Mn pairs at 3.00 Å, none of the Co–Co pairs at 3.03 Å, all of the Co–Mn pairs at 3.48 Å and all at 4.04 Å", "energy_meV_per_magnetic_atom": -48}, {"order": "parallel spins", "energy_meV_per_magnetic_atom": 0}]}, "measured": ["Measured on CoMnO3 (ilmenite, R-3): saturation moment per atom 0.144 μB (extrapolated to 0 K and infinite field).", "Measured on CoMnO3 (ilmenite, R-3): saturation moment per atom 0.14 μB (approximate, per formula unit)."], "structure": {"cell": {"a": 10.761, "b": 2.902, "c": 6.707, "beta": 106.61}, "sites": [["Co", "4i", 0.1366, 0, 0.3484], ["Mn", "4i", 0.3437, 0, 0.1756], ["O", "4i", 0.0444, 0, 0.8037], ["O", "4i", 0.2901, 0, 0.87], ["O", "4i", 0.3426, 0, 0.4447]], "relaxed_in": "r²SCAN+U (U = 2.3 eV on Co and 1.7 eV on Mn)", "starting_structure": "a calculated one from the Materials Project"}, "ground_state": {"method": "r²SCAN+U", "program": "dft", "energy_above_hull_meV_per_atom": 85}, "notes_on_the_results": {"notes": ["By their coarse meshes of k-points, the list's energies can be several meV off.", "The crystal's relaxation began in space group P-1 with 10 atoms in the primitive cell, and ended within 0.03 Å of the higher symmetry of space group C2/m.", "The crystal lies 85 meV per atom above another structure of this formula, one from the Materials Project in space group R-3.", "Spins are opposed in all of the Co–Mn pairs at 2.79 Å and in none of the Co–Co pairs at 2.90 Å.", "This is the lowest state found from 27 collinear starts. The list's distances and energies, per Co or Mn atom, are from rougher runs with fewer k-points, on the structure relaxed from parallel spins. With the two compared states relaxed and with the full k-points, this state lies 62 meV per Co or Mn atom below parallel spins. The list leaves out further states, from −48 up.", "The electrons with a U may settle in several states, and this is the lowest that a search found in this cell."]}}